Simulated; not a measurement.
{"formula": "CaRhIrGe2", "space_group": "I-4m2", "property": "optical response and colour of a metal", "method": {"name": "r²SCAN", "program": "dft", "known_error": "In our tests on 21 metals, its reflectance near 633 nm missed the measured one by 4 percentage points in the median, but by 19 to 28 in copper, TiN and AuAl₂, and in an earlier test by 38 in VN."}, "notes": ["The spectrum is that of independent particles, without local fields or spin–orbit coupling. The free electrons' damping isn't calculated, but taken as 0.1 eV. The transitions between bands are smeared by 0.1 eV, and their lifetimes, which would smooth peaks and dips, are left out.", "A reflectance is a flat surface's at normal incidence, and the colour is that of its mirror reflection in daylight. They and ε are means over polarisations. The film is free-standing and has that mean ε, and the sunlight is AM1.5G. The sphere is far smaller than the wavelength, and a value for a range is a mean over photon energy. The dip is the lowest clear local minimum from 390 to 750 nm, and its place is only rough.", "The lowest plasmon is taken as the first energy at which ε₁ rises through zero with an ε₂ under 2, or under 5 if that zero is sharp. The strongest peak of energy loss can lie far higher. Over 8 eV ε₁ often grazes zero, so the plasmon can be many eV wide, and another zero could have counted. Its energy hasn't been tested against measurement."], "structure": {"cell": {"a": 4.151, "c": 10.388}, "sites": [["Ca", "2a", 0, 0, 0], ["Rh", "2c", 0, 0.5, 0.25], ["Ir", "2d", 0, 0.5, 0.75], ["Ge", "4e", 0, 0, 0.3741]], "relaxed_in": "r²SCAN", "starting_structure": "a calculated one from the Open Quantum Materials Database"}, "values": {"unscreened_plasma_energy_of_free_electrons_eV": 4.34, "least_unscreened_plasma_energy_over_polarisations_eV": 3.82, "polarisation_of_plasmon_and_onset": "along c", "lowest_plasmon_eV": 14.94, "interband_onset_eV": null, "reflectance_percent": {"450 nm": 39, "550 nm": 47, "633 nm": 47, "650 nm": 48}, "permittivity_at_633_nm": {"ε1": 2.4, "ε2": 15}, "dip_in_reflectance": {"wavelength_nm": 440, "reflectance_percent": 38}, "interband_ε2": {"0.5 eV": 11, "0.75 eV": 22, "1 eV": 21, "1.25 eV": 17, "1.5 eV": 16, "2 eV": 15, "3 eV": 11, "5 eV": 7.3}, "colour_CIELAB": {"L*": 73, "a*": 0, "b*": 7, "C*": 7}, "sunlight_absorbed_by_an_opaque_piece_percent": 49, "daylight_through_a_10_nm_film_percent": 31, "width_of_hyperbolic_range_eV": 0.0, "absorption_of_a_small_sphere_in_water_um2_per_um3": {"400 to 700 nm": 18, "700 to 1350 nm": 6.7}, "mean_interband_ε2_from_800_to_2500_nm": 19}, "ground_state": {"method": "r²SCAN", "program": "dft", "energy_above_hull_meV_per_atom": 0, "magnetic_order": "none"}, "notes_on_the_results": {"notes": ["The free electrons' plasma energy is 4.34 eV (3.8 across c and 5.2 along c). The plasmon is given for light polarised along c, where the crystal conducts best. That polarisation's ε₁ first rises through zero at 2.01 eV, but with an ε₂ of 7.4 that is too damped to count as a plasmon. The lowest zero that is sharp, or has little loss, is the plasmon at 14.94 eV.", "Up to 8 eV, the mean ε₂ of the transitions between bands has a local peak of 28 at 0.9 eV. For light polarised along c, the ε₂ of the transitions between bands is already over 1 at 0.3 eV, the lowest energy that is looked at, so no onset is given. A clear window, in which it stays under 1 just above the plasmon, is looked for only where the plasmon lies under 5 eV.", "At 633 nm, by axis, ε is 4.0 + 19i across c and −0.69 + 7.3i along c. Depending on the polarisation, it reflects 50% across c and 39% along c, a contrast of 11 points.", "The absorption of a small sphere of it in water has no strong, clear peak between 0.5 and 5 eV, but rises to 59 μm² per μm³ by 5 eV. The sphere's plasmon needs ε₁ near −3.5 and a small ε₂.", "From 3.42 eV to 5.09 eV, ε₁ is negative for one polarisation and positive for another, and that is the widest of several such stretches. But to count as hyperbolic it has to be larger in size than ε₂ in both, and no such range is 0.05 eV wide. Within that stretch it comes nearest at 4.09 eV, where ε is −3.1 + 8.6i across c and 3.3 + 9.1i along c."]}, "run_times": {"this_property": ["r²SCAN single point with independent-particle optics (5 atoms, 864 k-points, 42 empty bands): 12 min on 4 vCPUs (AMD EPYC)."]}}